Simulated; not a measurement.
{"defect": "a vacancy of O", "place": "2.9 Å into the amorphous SiO₂ from interface 2, relaxed Si₀.₂₅Ge₀.₇₅(001) under SiO₂", "stack": "SiO₂ on relaxed Si₀.₂₅Ge₀.₇₅(001)", "series": ["the O vacancy in a stack of SiO₂ on relaxed Si₀.₂₅Ge₀.₇₅(001), by its depth at interface 2, relaxed Si₀.₂₅Ge₀.₇₅(001) under SiO₂"], "model": "The clean cell has 212 atoms and is 11.2 × 11.2 Å in the plane. It repeats 18 Å of Si₀.₂₅Ge₀.₇₅ and 12 Å of amorphous SiO₂, with no vacuum. In the plane the Si₀.₂₅Ge₀.₇₅ has r²SCAN's lattice constant (a = 5.611 Å). The alloy is ordered, but its atoms that bond to the film's anions are all Si, and those that bear H are Ge. Its band edges are those of a 16-atom cell of another order, which in r²SCAN lay within 0.06 eV (about 10% of the gap) of the mean of six random 64-atom ones. The film is one small, fully bonded network of about 2.2 g/cm³, which stands in for the glass. The channel's atoms with one, two and three bonds to O number 5, 2 and 1 at interface 1, and 4, 3 and 2 at interface 2. The cell has the bonds of a model of SiO₂ on relaxed Si₀.₅Ge₀.₅(001). That is one of 48 networks that were annealed by switching bonds under a model of springs, with four H atoms on chosen sorts of site. The learned potential PET-MAD relaxed the lowest, and r²SCAN chose among eight for a low energy, a clean gap, a small field in the channel and a usual density. The cell was aged until 47 anneals and pushes with PET-MAD proposed nothing that r²SCAN put 0.01 eV lower. r²SCAN then relaxed its atoms and its period. A real interface has many local structures, and this is only one. The alloy's order has two planes of pure Ge and two of half Ge in turn, which a trend with depth will follow.", "method": "Plane-wave PAW DFT in our DFT code, with waves that fade out about a cutoff of 510 eV and end at 561, the one k-point (¼, ¼, ¼) and 0.01 eV of Gaussian smearing. The meta-GGA r²SCAN and the screened hybrid HSE06 each relaxed all the atoms, at a fixed lattice. The learned potential PET-MAD, which knows no charge, relaxed 48 starts near this site and proposed 14 forms. Rough neutral single points, and then the relaxed states' orbitals, suggested which charges could be stable with the Fermi level between about -1.6 and 2.5 eV on HSE06's scale below. No charge past ±4 was tried, nor past ±2 in a cell that differs from the clean one only by an O atom or an added H. r²SCAN relaxed the likeliest forms, and some that were built by rule, with the charge +2, +1 or 0. In each charge that it held, it also relaxed any new form among the lowest two that another learned potential found from those forms and 32 or more distortions. That search had two rounds, whose starts and forms are counted together, repeats included. The second had more and other distortions, and handed up to twice as many forms to r²SCAN. HSE06 relaxed the lowest of them and further starts, with the charge +2, +1 or 0. Each charge's lowest state was then solved again, in every functional, with a free spin and a search for lower electronic states. A charge counts only if it stays at the defect. Its periodic images are removed by this study's own solution of Komsa and Pasquarello's model, with a Gaussian charge and a fitted dipole between layers of calculated permittivity, lined up at the far atoms. As a check, HSE06 relaxed each state again in a cell of twice the area, without that search. A layer's band edges are calculated apart, in the same functional on a k-mesh, and lined up by the potential at its inner atoms. They are the bulk material's, and lack a thin layer's confinement, though a monolayer's are those of the lone sheet. A crystal's have r²SCAN's shift from spin–orbit coupling, which nothing else has, and a glass's lie in the tails of its bands. No energy has vibrations or temperature.", "known_errors": "Against 10 measured levels of dangling bonds at Si and SiC under SiO₂, HSE06 was 0.58 eV off on average (28% of the gap). That failed our check, as it did no better between like cases than predicting no change. On Si its +1/0 levels were on average 0.31 eV too low (28%), and its 0/−1 levels 0.13 eV too high (12%). On SiC those of a C adatom over a second-layer C, which may not be the measured centre, were 2.01 eV too high (62%). Against 46 measured levels of main-group defects in bulk crystals, placed in the middle of such stacks' channels, HSE06 gave a value for 43, and was 0.13 eV off on average (7% of the gap). That missed our marks, but beat predicting no change between like cases. Against 24 measured levels of transition metals placed likewise, HSE06 was 0.18 eV off on average (13% of the gap). That passed our check. Against 9 measured levels in insulators, which are less surely assigned, HSE06 gave a value for 7, and was 0.54 eV off on average (8% of the insulator's calculated gap), mostly too low. That missed our marks, but beat predicting no change between like cases. Against 36 measured valence offsets at insulators, HSE06 was 0.73 eV off on average (36% of their size), mostly too low. That missed our marks, but beat predicting no change between like cases. HSE06's isotropic hyperfine couplings were a median of 22% from 9 measured ones. That missed our marks, but beat predicting no change between like cases. This stack's HSE06 barrier for electrons from Si₀.₂₅Ge₀.₇₅ into amorphous SiO₂, as a mean over its interfaces, is 0.81 eV (26%) under one laboratory's measurement. A 4×4 k-mesh moved r²SCAN's formation energies of seven defects by up to 0.03 eV (about 1%) in a stack on Si that is 12 Å wide, and a Si vacancy's by 0.18 eV (about 5%) in one of 11 Å. The search for forms had one round unless the method says two, and it can miss a lower one, above all in a glass. After one round, a harder search put some charge over 0.1 eV lower in r²SCAN in 18 of 70 random defects, by 0.55 eV on average (19% of those formation energies) and up to 1.3. After two, a third round did so in 8 of 50 others, by 0.47 eV on average (23% of those formation energies) and up to 1.0. A state with fewer than two unpaired electrons had our DFT code's light search for lower electronic states, and its standard one lowered none of 180 such states. In 139 defects, VASP's r²SCAN levels on the same structures differed by 0.02 eV on average (0.8% of the first layer's HSE06 gap).", "notes": ["The defect may have further levels in its own layer's wider gap, since a charge whose orbital lies in the bands of Si₀.₂₅Ge₀.₇₅ can't be kept on it here.", "At a level outside the gap of Si₀.₂₅Ge₀.₇₅, one of the two charges would in time give its carrier to those bands. It stays at the defect here, since this thin cell's gap is wider or its own atoms hold it."], "conventions": "Edges, levels and orbitals count from each functional's own valence edge of Si₀.₂₅Ge₀.₇₅, where that layer comes nearest to the defect. A formation energy has the Fermi level there, and exchanges atoms with O₂ molecules. Atoms keep their numbers in the clean stack. The near atoms' places count from the defect's centre, with z across the layers. Each is at its periodic image nearest that, so a bond may cross the cell's edge. An IAO charge is an atom's charge in our DFT code's intrinsic atomic orbitals. A distortion includes any shift of whole layers against each other, which so small a cell can exaggerate.", "the_site_in_the_clean_stack_in_HSE06": {"atoms": [{"atom": "O164", "bonds_angstrom": ["Si 1.594", "Si 1.600"], "bond_angles_degrees": [142.2], "iao_charge": -0.93}], "distances_between_its_neighbours_angstrom": [3.02]}, "band_edges_eV": {"HSE06": {"Si₀.₂₅Ge₀.₇₅": {"valence": 0.0, "conduction": 0.83}, "amorphous SiO₂": {"valence": -4.38, "conduction": 3.09}}, "HISS": {"Si₀.₂₅Ge₀.₇₅": {"valence": 0.0, "conduction": 1.11}, "amorphous SiO₂": {"valence": -4.93, "conduction": 3.61}}, "TASK": {"Si₀.₂₅Ge₀.₇₅": {"valence": 0.0, "conduction": 0.82}, "amorphous SiO₂": {"valence": -4.14, "conduction": 4.36}}, "r²SCAN": {"Si₀.₂₅Ge₀.₇₅": {"valence": 0.0, "conduction": 0.48}, "amorphous SiO₂": {"valence": -3.75, "conduction": 2.62}}, "G₀W₀ from HSE06, in the bulk crystal, on HSE06's scale, with no like correction to the defect's levels": {"known_error": "G₀W₀'s edges aren't shown to be better than the hybrids'. It has no vertex terms or vibrations, its gap of Si is 1.41 eV, or 26% over the 1.12 measured at room temperature, and a start from r²SCAN made seven crystals' gaps 6 to 15% narrower.", "Si₀.₂₅Ge₀.₇₅": {"valence": -0.53, "conduction": 0.48}}}, "lowest held charges as the Fermi level rises through the gap of Si₀.₂₅Ge₀.₇₅": {"HSE06": ["0"], "HISS": ["0"], "TASK": ["0"], "r²SCAN": ["0"]}, "charge_transition_levels": [{"charges": "+2/+1", "eV": {"HSE06": -0.27, "HISS": -0.21, "TASK": -0.67, "r²SCAN": -0.59}, "against Si₀.₂₅Ge₀.₇₅": {"under the valence edge": ["HSE06", "HISS", "TASK", "r²SCAN"]}, "in_HSE06": {"both_charges_can_be_the_lowest": false, "note": "The two charges differ in their bonds, so the distortion and any relaxation energy include that rebonding, which may have a barrier.", "from the edges of Si₀.₂₅Ge₀.₇₅, eV": {"over_valence": -0.27, "under_conduction": 1.1}, "from the edges of amorphous SiO₂, eV": {"over_valence": 4.11, "under_conduction": 3.36}, "eV in a cell of twice the area": -0.39}}, {"charges": "+2/0", "eV": {"HSE06": -1.68, "HISS": -1.64, "TASK": -1.99, "r²SCAN": -1.9}, "against Si₀.₂₅Ge₀.₇₅": {"under the valence edge": ["HSE06", "HISS", "TASK", "r²SCAN"]}, "in_HSE06": {"both_charges_can_be_the_lowest": true, "mass_weighted_distortion_angstrom_root_u": 16.0, "note": "The two charges differ in their bonds, so the distortion and any relaxation energy include that rebonding, which may have a barrier.", "from the edges of Si₀.₂₅Ge₀.₇₅, eV": {"over_valence": -1.68, "under_conduction": 2.51}, "from the edges of amorphous SiO₂, eV": {"over_valence": 2.71, "under_conduction": 4.76}, "eV in a cell of twice the area": -1.73}}, {"charges": "+1/0", "eV": {"HSE06": -3.08, "HISS": -3.08, "TASK": -3.3, "r²SCAN": -3.2}, "against Si₀.₂₅Ge₀.₇₅": {"under the valence edge": ["HSE06", "HISS", "TASK", "r²SCAN"]}, "in_HSE06": {"both_charges_can_be_the_lowest": false, "mass_weighted_distortion_angstrom_root_u": 12.0, "note": "The two charges differ in their bonds, so the distortion and any relaxation energy include that rebonding, which may have a barrier.", "from the edges of Si₀.₂₅Ge₀.₇₅, eV": {"over_valence": -3.08, "under_conduction": 3.91}, "from the edges of amorphous SiO₂, eV": {"over_valence": 1.3, "under_conduction": 6.17}, "eV in a cell of twice the area": -3.08}}], "U = E(q+1) + E(q−1) − 2E(q), in eV, by q": {"+1": {"HSE06": -2.81, "HISS": -2.87, "TASK": -2.62, "r²SCAN": -2.62}}, "charge_states": [{"charge": "+2", "formation_energy_eV": {"HSE06": 8.34, "HISS": 8.71, "r²SCAN": 8.96}, "in_HSE06": {"net_spin_moment_mu_B": 0, "atoms": [{"atom": "Si137", "bonds_angstrom": {"O160": 1.577, "O202": 1.578, "O146": 1.619, "O167": 1.819}, "bond_angles_degrees": [85.5, 112.4, 113.2, 113.4, 114.4, 114.6], "iao_charge": 1.85, "iao_charge_in_the_clean_stack": 1.85}, {"atom": "Si121", "bonds_angstrom": {"O145": 1.585, "O175": 1.6, "O208": 1.611, "O144": 1.763}, "bond_angles_degrees": [90.8, 107.5, 111.3, 112.3, 114.5, 118.1], "iao_charge": 1.82, "iao_charge_in_the_clean_stack": 1.84}], "distances_across_the_defect_angstrom": {"Si137–Si121": 4.78}, "new_bonds_angstrom": {"Si121–O144": 1.76, "Si137–O167": 1.82}, "largest_move_of_a_host_atom_angstrom": {"within 5 Å": 1.07, "beyond": 0.48}, "included_correction_for_periodic_images_eV": 0.35, "near_atoms_angstrom": {"O202": [2.37, 0.16, -0.47], "Si137": [1.64, -0.2, -1.82], "O146": [0.78, -1.57, -1.73], "Si121": [-1.5, -1.59, 1.51], "O175": [-2.49, -0.57, 0.76], "O211": [-1.64, 2.0, 0.68], "O208": [-0.51, -0.83, 2.53], "O145": [-0.71, -2.57, 0.55], "O160": [0.88, 1.01, -2.49], "Si131": [-2.71, 0.92, 0.09], "O166": [-2.48, 0.81, -1.49], "O168": [2.26, 1.09, 2.03], "Si138": [3.0, 1.22, 0.62], "O194": [2.79, 2.73, 0.09], "Si122": [-0.76, -4.04, -0.11], "O167": [2.71, -1.11, -2.96], "Si135": [1.06, 2.47, -3.22], "Si1": [-1.01, -1.57, 3.93], "O144": [-2.16, -2.56, 2.83]}}, "change of HSE06's formation energy in a cell of twice the area, eV": 0.1}, {"charge": "+1", "formation_energy_eV": {"HSE06": 8.07, "HISS": 8.5, "r²SCAN": 8.37}, "in_HSE06": {"net_spin_moment_mu_B": 1, "atoms": [{"atom": "Si137", "bonds_angstrom": {"O160": 1.618, "O146": 1.619, "O202": 1.631}, "bond_angles_degrees": [108.8, 109.5, 110.8], "iao_charge": 1.41, "iao_charge_in_the_clean_stack": 1.85}, {"atom": "Si121", "bonds_angstrom": {"O145": 1.583, "O175": 1.598, "O208": 1.615, "O144": 1.793}, "bond_angles_degrees": [89.1, 107.6, 112.4, 112.8, 115.9, 116.0], "iao_charge": 1.81, "iao_charge_in_the_clean_stack": 1.84}], "distances_across_the_defect_angstrom": {"Si137–Si121": 3.81}, "new_bonds_angstrom": {"Si121–O144": 1.79}, "largest_move_of_a_host_atom_angstrom": {"within 5 Å": 1.03, "beyond": 0.31}, "hirshfeld_spins": {"Si137": 0.64}, "hyperfine_couplings_MHz": [{"atom": "Si137", "isotope": "Si-29", "isotropic": -1132.0, "principal_values": [-1246.5, -1074.9, -1074.7]}, {"atom": "O146", "isotope": "O-17", "isotropic": -102.7, "principal_values": [-117.4, -96.0, -94.8]}, {"atom": "O160", "isotope": "O-17", "isotropic": -87.3, "principal_values": [-103.8, -79.7, -78.6]}, {"atom": "O202", "isotope": "O-17", "isotropic": -59.8, "principal_values": [-83.2, -48.6, -47.5]}], "localised_orbitals": [{"eV": -1.82, "spin": "up", "filling": 1.0, "share_on_the_near_atoms": 0.88, "largest_shares": {"Si137": 0.54, "O202": 0.09}}, {"eV": 1.59, "spin": "down", "filling": 0.0, "share_on_the_near_atoms": 0.36, "largest_shares": {"Si137": 0.2, "O202": 0.03}}], "included_correction_for_periodic_images_eV": 0.03, "near_atoms_angstrom": {"Si137": [0.78, 0.0, -1.16], "O202": [2.18, 0.28, -0.36], "O146": [0.86, -1.46, -1.85], "O160": [0.56, 1.15, -2.28], "Si121": [-1.53, -1.59, 1.42], "O208": [-0.5, -0.86, 2.44], "O211": [-1.7, 2.0, 0.7], "O175": [-2.56, -0.57, 0.76], "O145": [-0.8, -2.59, 0.43], "Si131": [-2.76, 0.93, 0.09], "O166": [-2.52, 0.85, -1.49], "Si138": [2.91, 1.3, 0.66], "O168": [2.21, 1.21, 2.1], "O194": [2.79, 2.83, 0.16], "Si135": [0.99, 2.46, -3.12], "Si122": [-0.72, -4.12, -0.12], "Si1": [-1.01, -1.57, 3.85], "O144": [-2.16, -2.56, 2.79]}}, "change of HSE06's formation energy in a cell of twice the area, eV": -0.01, "higher_forms_without_the_electronic_search": {"r²SCAN": [{"eV_higher": 0.83, "net_spin_moment_mu_B": 1, "new_bonds_angstrom": {"Si121–O144": 1.65, "Si137–O167": 1.83}, "broken_bonds_angstrom": {"Si8–O144": 2.72}}]}}, {"charge": "0", "formation_energy_eV": {"HSE06": 4.98, "HISS": 5.42, "r²SCAN": 5.17}, "in_HSE06": {"net_spin_moment_mu_B": 0, "atoms": [{"atom": "Si137", "bonds_angstrom": {"O146": 1.615, "O202": 1.624, "O160": 1.63, "Si121": 2.381}, "bond_angles_degrees": [99.1, 107.1, 108.1, 108.7, 113.6, 119.2], "iao_charge": 1.4, "iao_charge_in_the_clean_stack": 1.85}, {"atom": "Si121", "bonds_angstrom": {"O145": 1.618, "O208": 1.633, "O175": 1.637, "Si137": 2.381}, "bond_angles_degrees": [100.0, 104.7, 107.9, 110.9, 111.7, 121.1], "iao_charge": 1.39, "iao_charge_in_the_clean_stack": 1.84}], "distances_across_the_defect_angstrom": {"Si137–Si121": 2.38}, "new_bonds_angstrom": {"Si121–Si137": 2.38}, "largest_move_of_a_host_atom_angstrom": {"within 5 Å": 0.36, "beyond": 0.31}, "included_correction_for_periodic_images_eV": 0.0, "near_atoms_angstrom": {"Si137": [0.84, -0.14, -1.0], "Si121": [-0.8, -0.94, 0.53], "O175": [-2.25, -0.22, 0.26], "O202": [2.27, 0.2, -0.3], "O160": [0.46, 1.1, -1.99], "O208": [-0.53, -0.95, 2.14], "O146": [1.01, -1.45, -1.92], "O145": [-0.83, -2.51, 0.1], "O211": [-1.58, 2.3, 0.58], "Si131": [-2.65, 1.3, -0.13], "Si138": [2.99, 1.26, 0.67], "O168": [2.34, 1.14, 2.13], "O166": [-2.51, 1.51, -1.72], "Si135": [0.92, 2.27, -3.01], "O194": [2.73, 2.78, 0.17], "Si1": [-1.07, -1.7, 3.5], "Si122": [-0.77, -4.08, -0.16]}}, "change of HSE06's formation energy in a cell of twice the area, eV": -0.01}], "to_add_to_HSE06's_formation_energies_eV": {"with O from amorphous SiO₂ that is in equilibrium with the element Si": -4.29}, "agreement_of_the_functionals": {"formation_energies_of_one_sign": "3 of 3"}, "run_times": ["r²SCAN relaxation in our DFT code (212 atoms): 55 s on 16 vCPUs (AMD EPYC).", "search of the defect's forms with the learned potential PET-MAD, 2 runs (211 atoms): 196 to 380 s each on 16 vCPUs (AMD EPYC, Intel Xeon).", "r²SCAN single point with a search for lower states in our DFT code (212 atoms): 140 s on 16 vCPUs (AMD EPYC).", "r²SCAN rough single points on the proposed forms in our DFT code, 4 runs (211 atoms): 93 to 145 s each on 16 vCPUs (AMD EPYC, Intel Xeon, Intel Xeon 6975P-C).", "r²SCAN relaxation in our DFT code, 15 runs (211 to 212 atoms): 12 to 31 s each on one H100.", "relaxations with a learned potential, and not DFT, 6 runs (211 atoms): 7 to 13 s each on one shared H100.", "r²SCAN single point with a search for lower states in our DFT code, 3 runs (211 atoms): 13 to 19 s each on one H100.", "HSE06 relaxation in our DFT code (212 atoms): 328 s on 16 vCPUs (AMD EPYC).", "HSE06 single point with a search for lower states in our DFT code (212 atoms): 38 s on one H200.", "HSE06 relaxation in our DFT code, 6 runs (211 to 423 atoms): 17 to 124 s each on one H100.", "HSE06 single point with a search for lower states in our DFT code, 3 runs (211 atoms): 37 to 40 s each on one H100.", "HISS single point with a search for lower states in our DFT code, 4 runs (211 to 212 atoms): 52 to 64 s each on one H100.", "TASK single point with a search for lower states in our DFT code, 3 runs (211 atoms): 14 to 23 s each on one H100.", "TASK single point with a search for lower states in our DFT code (212 atoms): 139 s on 16 vCPUs (AMD EPYC).", "HSE06 relaxation in our DFT code (424 atoms): 44 s on one H200."]}